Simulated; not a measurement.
{"formula": "Ag5Co2F12", "space_group": "C2/m", "property": "band gap and magnetic moments under pressure", "method": {"name": "r²SCAN+U (U = 2.3 eV on Co), from cells of slightly less and more volume with the shape and atoms relaxed, at 0 K", "program": "dft", "known_error": "In our tests of r²SCAN on nine mostly stiff crystals without moments, the gap's dE/d ln V was on average 1.0 eV from the measured one and its dE/dP 7 meV per GPa, though a soft crystal's error per GPa can be many times that, and those tests say nothing of a magnet's slopes."}, "notes": ["The remaining notes are on the crystal's structure and ground state.", "r²SCAN+U can choose the wrong magnetic order, or give one to a crystal that really has none."], "caution": "The crystal's structure or ground state is in some doubt; see the notes after the results.", "values": {"gap_slope_with_pressure_meV_per_GPa": -84.9, "gap_slope_with_log_volume_eV": 4.2, "least_direct_gap_slope_with_log_volume_eV": 4.29, "log_moment_slope_with_log_volume": 0.28, "hydrostatic_bulk_modulus_GPa": 49.5}, "structure": {"cell": {"a": 12.495, "b": 6.1, "c": 7.482, "beta": 108.69}, "sites": [["Ag", "2a", 0, 0, 0], ["Ag", "4i", 0.2948, 0, 0.106], ["Ag", "4i", 0.3007, 0, 0.6908], ["Co", "4h", 0, 0.2487, 0.5], ["F", "4i", -0.0063, 0, 0.3292], ["F", "4i", 0.5037, 0, 0.6759], ["F", "8j", 0.1345, 0.2344, 0.0663], ["F", "8j", 0.1549, 0.2637, 0.5726]], "relaxed_in": "r²SCAN+U (U = 2.3 eV on Co)", "starting_structure": "a calculated one from the Alexandria database"}, "ground_state": {"method": "r²SCAN+U", "program": "dft", "energy_above_hull_meV_per_atom": 21, "band_gap_eV": 0.17, "magnetic_order": "antiferromagnetic"}, "notes_on_the_results": {"notes": ["With 1% less and more volume (steps of 0.01 in ln V), and the shape and atoms relaxed, in the same magnetic order, the pressure changes by +0.50 and −0.49 GPa, which is a bulk modulus of 49.5 GPa. Each 1% of volume changes a by 0.20%, b by 0.09% and c by 0.72%, and the angles too.", "The r²SCAN+U gap changes by −42 meV when squeezed and by +42 meV when stretched, so dE/d ln V is 4.20 eV and dE/dP is −84.9 meV per GPa.", "The least direct gap changes by −43 meV when squeezed and by +43 meV when stretched, so its dE/d ln V is 4.29 eV and its dE/dP is −86.6 meV per GPa.", "The integral of the spin density's size, which is 0.47 μB per atom, changes by −0.33% when squeezed and by +0.22% when stretched, so d ln m/d ln V is 0.28.", "The remaining notes are on the crystal's structure and ground state.", "The crystal has moments on Ag, which has no U, and in our tests on such compounds so narrow a gap in r²SCAN+U was typically a seventh of HSE06's."]}, "run_times": {"this_property": ["r²SCAN+U relaxation in a fixed cell, 9 runs (38 atoms, 72 k-points, spin-polarised): from 61 s (1 step) to 4.7 min (6 steps) on 16 vCPUs, summing to 25 min.", "r²SCAN+U single point with band energies, 3 runs (38 atoms, 72 k-points, bands at 97 k-points, spin-polarised): 2.3 to 4.8 min each on 16 vCPUs (Intel Xeon), summing to 10 min.", "Together these used 9.5 vCPU-hours."]}}